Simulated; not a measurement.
{"formula": "Y4Rh3Ga", "space_group": "Pmm2", "property": "optical response and colour of a metal", "method": {"name": "r²SCAN", "program": "dft", "known_error": "In our tests on 21 metals, its reflectance near 633 nm missed the measured one by 4 percentage points in the median, but by 19 to 28 in copper, TiN and AuAl₂, and in an earlier test by 38 in VN."}, "notes": ["The spectrum is that of independent particles, without local fields or spin–orbit coupling. The free electrons' damping isn't calculated, but taken as 0.1 eV. The transitions between bands are smeared by 0.1 eV, and their lifetimes, which would smooth peaks and dips, are left out.", "A reflectance is a flat surface's at normal incidence, and the colour is that of its mirror reflection in daylight. They and ε are means over polarisations. The film is free-standing and has that mean ε, and the sunlight is AM1.5G. The sphere is far smaller than the wavelength, and a value for a range is a mean over photon energy.", "The lowest plasmon is taken as the first energy at which ε₁ rises through zero with an ε₂ under 2, or under 5 if that zero is sharp. The strongest peak of energy loss can lie far higher. Over 8 eV ε₁ often grazes zero, so the plasmon can be many eV wide, and another zero could have counted. Its energy hasn't been tested against measurement."], "values": {"unscreened_plasma_energy_of_free_electrons_eV": 2.56, "least_unscreened_plasma_energy_over_polarisations_eV": 1.84, "polarisation_of_plasmon_and_onset": "along a", "lowest_plasmon_eV": 12.58, "interband_onset_eV": null, "reflectance_percent": {"450 nm": 51, "550 nm": 55, "633 nm": 57, "650 nm": 58}, "permittivity_at_633_nm": {"ε1": -4.4, "ε2": 19}, "interband_ε2": {"0.5 eV": 83, "0.75 eV": 51, "1 eV": 40, "1.25 eV": 38, "1.5 eV": 30, "2 eV": 18, "3 eV": 14, "5 eV": 6.0}, "plasmonic_quality_−ε1/ε2_at_633_nm": 0.24, "colour_CIELAB": {"L*": 79, "a*": 0, "b*": 4, "C*": 4}, "sunlight_absorbed_by_an_opaque_piece_percent": 40, "daylight_through_a_10_nm_film_percent": 26, "width_of_hyperbolic_range_eV": 0.0, "absorption_of_a_small_sphere_in_water_um2_per_um3": {"400 to 700 nm": 17, "700 to 1350 nm": 4.4}, "mean_interband_ε2_from_800_to_2500_nm": 46}, "structure": {"cell": {"a": 3.816, "b": 4.302, "c": 10.613}, "sites": [["Y", "1a", 0, 0, 0], ["Y", "1b", 0, 0.5, 0.2966], ["Y", "1c", 0.5, 0, 0.5078], ["Y", "1d", 0.5, 0.5, 0.7772], ["Rh", "1a", 0, 0, 0.7328], ["Rh", "1b", 0, 0.5, 0.56], ["Rh", "1c", 0.5, 0, 0.2145], ["Ga", "1d", 0.5, 0.5, 0.078]], "relaxed_in": "r²SCAN", "starting_structure": "a calculated one from the Alexandria database"}, "ground_state": {"method": "r²SCAN", "program": "dft", "energy_above_hull_meV_per_atom": 48, "magnetic_order": "none"}, "notes_on_the_results": {"notes": ["The free electrons' plasma energy is 2.56 eV (2.9 along a, 2.8 along b and 1.8 along c). The plasmon is given for light polarised along a, where the crystal conducts best. With the transitions between bands, the lowest plasmon lies at 12.58 eV, where that polarisation's ε₁ rises through zero and ε₂, with the free electrons' part, is 0.99.", "For light polarised along a, the ε₂ of the transitions between bands is already over 1 at 0.3 eV, the lowest energy that is looked at, so no onset is given. A clear window, in which it stays under 1 just above the plasmon, is looked for only where the plasmon lies under 5 eV.", "At 633 nm, depending on the polarisation, it reflects 59% along a, 60% along b and 53% along c, a contrast of 7 points.", "The absorption of a small sphere of it in water has no strong, clear peak between 0.5 and 5 eV, but rises to 79 μm² per μm³ by 5 eV. The sphere's plasmon needs ε₁ near −3.5 and a small ε₂.", "From 0.3 eV, the lowest energy that is looked at, to 1.45 eV, ε₁ is negative for one polarisation and positive for another, and that is the widest of several such stretches. But to count as hyperbolic it has to be larger in size than ε₂ in both, and no such range is 0.05 eV wide. Within that stretch it comes nearest at 0.76 eV, where ε is −14 + 52i along a, −30 + 61i along b and 19 + 39i along c."]}, "run_times": {"this_property": ["r²SCAN single point with independent-particle optics (8 atoms, 336 k-points, 168-point k-mesh for the optics, 140 bands, k·p interpolation between the k-points): 99 s on 4 vCPUs (AMD EPYC)."]}}